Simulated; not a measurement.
{"formula": "Yb5Re2O12", "space_group": "C2/m", "property": "band gap", "method": {"name": "HSE06, without phonons or spin–orbit coupling", "program": "dft", "known_error": "We have no test on such magnets, and in our tests on 44 magnetic insulators of 3d metals HSE06 missed the measured gap by 0.7 eV on average."}, "notes": ["HSE06 with spin–orbit coupling isn't set up here for magnets.", "Spin–orbit coupling, which is left out, splits a partly filled f shell, and may change this gap markedly.", "An atomic sphere holds only a third to three quarters of a 4d or 5d ion's spin.", "Coordinates of k are in the reciprocal axes of the conventional cell.", "The remaining notes are on the crystal's structure and ground state.", "r²SCAN binds trivalent Yb too weakly, by about 0.6 eV for each Yb atom beyond its usual error, and divalent YbCl₂ by 0.4, in our tests against measurement. It also puts Yb's filled 4f levels too high, which narrows the gap of a compound of divalent Yb or closes it.", "r²SCAN can give a metal moments that are too large, or that the real one lacks, and can choose the wrong order."], "caution": "The crystal's structure or ground state is in some doubt; see the notes after the results.", "values": {"band_gap_eV": 0.44, "gap_type": "direct", "valence_top_at": "zone-boundary point k = (0.5, 0.5, 0)", "conduction_bottom_at": "zone-boundary point k = (0.5, 0.5, 0)", "least_direct_gap_eV": 0.44, "band_gap_with_spin_orbit_eV": null, "sizes_of_the_largest_moments_within_atomic_spheres_μB": {"Yb": 0.98, "Re": 0.22}}, "structure": {"cell": {"a": 12.239, "b": 5.577, "c": 7.462, "beta": 108.13}, "sites": [["Yb", "2a", 0, 0, 0], ["Yb", "4i", 0.3034, 0, 0.1381], ["Yb", "4i", 0.3164, 0, 0.6816], ["Re", "4h", 0, 0.2151, 0.5], ["O", "4i", -0.0001, 0, 0.7065], ["O", "4i", 0.4981, 0, 0.3224], ["O", "8j", 0.1539, 0.2519, 0.0736], ["O", "8j", 0.1626, 0.2501, 0.5816]], "relaxed_in": "r²SCAN", "starting_structure": "a calculated one from the Alexandria database"}, "ground_state": {"method": "r²SCAN", "program": "dft", "energy_above_hull_meV_per_atom": 0, "band_gap_eV": 0.0, "band_gap_with_spin_orbit_eV": 0.0, "magnetic_order": "ferromagnetic", "kind_of_order_is_decided_in_this_method": false}, "notes_on_the_results": {"notes": ["Both edges belong to the minority spin.", "The valence bands are as high at the zone-boundary point k = (0.5, 0.5, −0.5), to within 0.01 eV.", "The remaining notes are on the crystal's structure and ground state.", "The magnetic order is undecided, since the lowest states are too close to rank with confidence.", "With an open 4f shell on Yb, the crystal may really have a gap: in our tests r²SCAN left none in NaYbS₂, to which HSE06 gave 2.2 eV."]}, "run_times": {"this_property": ["HSE06 single point with band energies, with its SCF unconverged (19 atoms, 75 k-points, bands at 11 k-points, spin-polarised): 4.8 min on 16 vCPUs (Intel Xeon).", "HSE06 single point with band energies, 2 runs (19 atoms, 75 k-points, spin-polarised): 17 min (bands at 7 k-points) and 31 min (bands at 11 k-points) on 16 vCPUs.", "PBEsol+U single point (19 atoms, 15 k-points, spin-polarised): 4.5 min on 4 vCPUs (Intel Xeon).", "HSE06 single point (19 atoms, 75 k-points, spin-polarised): 33 min on 16 vCPUs (Intel Xeon).", "Together these used 23 vCPU-hours."]}}